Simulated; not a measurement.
{"formula": "Cu2AgAu", "space_group": "P4/mmm", "property": "electric field gradients and quadrupole couplings", "method": {"name": "r²SCAN", "program": "dft", "known_error": "These runs use's own PAW data, which differ from the ground state's."}, "notes": ["The gradients are for atoms at rest. Vzz is the tensor's principal value of largest size. A coupling is the size of eQVzz/h, for the isotope's tabulated quadrupole moment Q (Stone, IAEA, INDC(NDS)-0833, 2021).", "Spin–orbit coupling is left out, which can move the gradients at and beside Au. In our tests it moved some heavy elements' by next to nothing, and Bi's in Bi₂Se₃ by over half."], "caution": "Some of these results are doubtful; see the notes after them.", "values": {"sites": {"Cu": {"Vzz_1e21_V_per_m2": 1.42, "asymmetry": 0.04, "isotope": "63Cu", "quadrupole_coupling_size_MHz": 7.55, "highest_NQR_line_MHz": 3.78}, "Ag": {"Vzz_1e21_V_per_m2": 3.58, "asymmetry": 0.0}, "Au": {"Vzz_1e21_V_per_m2": 1.54, "asymmetry": 0.0, "Vzz_axis": "along c", "isotope": "197Au", "quadrupole_coupling_size_MHz": 20.4, "highest_NQR_line_MHz": 10.2}}}, "structure": {"cell": {"a": 4.018, "c": 3.58}, "sites": [["Cu", "2e", 0, 0.5, 0.5], ["Ag", "1a", 0, 0, 0], ["Au", "1c", 0.5, 0.5, 0]], "relaxed_in": "r²SCAN", "starting_structure": "a calculated one from the Alexandria database"}, "ground_state": {"method": "r²SCAN", "program": "dft", "energy_above_hull_meV_per_atom": 59, "magnetic_order": "none"}, "notes_on_the_results": {"notes": ["By Löwdin's projections in the DFT code, Au's d orbitals hold 9.76 electrons, and dxy + dx²−y² − (dxz + dyz)/2 − dz² is −0.01, with z along the axis of Vzz. These counts move charge from anions to cations, so they compare only between sites with like neighbours, and to about 0.03 electron. A positive imbalance makes Vzz more positive, but uneven p orbitals, which aren't counted, often outweigh it.", "The gradient at Au is less sure than the known error says. Those of linear gold(I) were 11 to 38% too small, and those of square-planar gold(III) up to 1.9 mm/s off, most of all where the measured one is near zero.", "At Cu and Ag, a coarser mesh of k-points may change the gradient by up to a quarter, or by 0.04 × 10²¹ V/m² where it is small."]}, "run_times": {"this_property": ["r²SCAN single point with electric field gradients (4 atoms, 16,800 k-points): 73 s on 4 vCPUs (Intel Xeon).", "r²SCAN single point with electric field gradients on a coarser k-mesh as a check (4 atoms, 6,400 k-points): 69 s on 4 vCPUs (Intel Xeon).", "r²SCAN single point (4 atoms, 3,718 k-points): 29 s on 4 vCPUs (AMD EPYC).", "Together these used 11 vCPU-minutes."]}}